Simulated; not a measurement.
{"formula": "SrF2", "space_group": "Fm-3m", "property": "the electronic and static permittivities, Born charges and optical vibrations at Γ", "method": {"name": "the dielectric response, starting from the crystal as relaxed in PBEsol", "program": "our DFT code", "run_in": "PBEsol", "as_run": ["Our DFT code calculated the response to a field and the vibrations at Γ by perturbation theory in PBEsol, for the relaxed crystal."], "by_quantity": ["birefringence: PBEsol, of the electrons alone, at long wavelengths; in size", "refractive index: PBEsol, of the electrons alone, at long wavelengths"], "in_general": "Perturbation theory gives the electronic permittivity and, except in most magnets, the Born charges. Where it can't take the ground state's functional, another stands in. Harmonic vibrations give the ions' part. Against measurements, r²SCAN's electronic permittivity was typically 5% off (HSE06's 2%), at worst 31% high or 66% low, and the top frequency 3%. Across 120 crystals, r²SCAN's static permittivity was typically 4% off below 20, and 21% above. Our DFT code gives the electrons' response and force constants. A repeat uses VASP. Our own scripts take slopes where runs give only forces or Berry phases, impose symmetry and sum rules, find the modes, and apply Gonze and Lee's formulas."}, "notes": ["Our DFT code calculated the response to a field and the vibrations at Γ by perturbation theory in PBEsol, for the relaxed crystal."], "values": {"electronic_permittivity": 2.29, "static_permittivity": 7.3, "refractive_index": 1.512, "birefringence": 0, "lowest_optical_vibration_at_Γ_in_cm⁻¹": 213, "highest_vibration_at_Γ_without_the_longitudinal_shift_in_cm⁻¹": 283, "highest_vibration_at_Γ_with_the_longitudinal_shift_in_cm⁻¹": 381}, "structure": {"cell": {"a": 5.758}, "sites": [["Sr", "4a", 0, 0, 0], ["F", "8c", 0.25, 0.25, 0.25]], "relaxed_in": "PBEsol", "starting_structure": "a measured one from the Crystallography Open Database"}, "notes_on_the_results": {"notes": ["Electronic permittivity ε∞, with the ions held: 2.29. Well below the gap and above the vibrations, the mean gives a refractive index of 1.512.", "Born charges in e, as means over directions: Sr +2.42, F −1.21.", "Static permittivity, with the ions free and the cell held: 7.33. The ions' part comes from the vibration at 213 cm⁻¹, whose kinetic energy is 70% F and 30% Sr.", "Optical vibrations at Γ, without the longitudinal shift, in cm⁻¹: 213* (×3), 283 (×3). Those marked * are infrared-active. The lowest one's kinetic energy is 70% F and 30% Sr, and the highest one's 100% F. With the field that a long polar wave brings, the highest frequency in any direction is 381 cm⁻¹, and that vibration's kinetic energy is 70% F and 30% Sr."]}, "run_times": {"this_calculation": ["Our DFT code, PBEsol DFPT Γ-point phonons, permittivity and Born charges with their ground state (3 atoms, 6×6×6 k-mesh): 6 s on 4 vCPUs (Intel Xeon)."]}}